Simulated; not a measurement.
{"formula": "Pb2HgO2(SO4)", "space_group": "C2", "property": "effective masses", "method": {"name": "r²SCAN without spin–orbit coupling or phonons, as the bare bands' conductivity masses, averaged over each edge's carriers at 300 K", "program": "The DFT code and BoltzTraP2 26.3.1", "known_error": "In our tests against HSE06 with spin–orbit coupling, r²SCAN's mean masses were 8% off for the electrons of 12 semiconductors and 13% off for the holes of nine, which were mostly too light."}, "notes": ["A carrier's mass is the harmonic mean over directions.", "The distance to the next band is the least at one k-point, among the states within 0.1 eV of the edge.", "Spin–orbit coupling on its heavy atoms can change the masses markedly.", "Coordinates of k are in the reciprocal axes of the conventional cell.", "The remaining notes are on the crystal's structure and ground state.", "The gap in r²SCAN is typically 20 to 30% too narrow, by our tests.", "With spin–orbit coupling a gap in r²SCAN is usually too narrow, so it needn't be nearer the real one than the gap without."], "structure": {"cell": {"a": 12.038, "b": 4.389, "c": 6.669, "beta": 107.47}, "sites": [["Pb", "4c", 0.2389, 0, 0.7659], ["Hg", "2a", 0, 0.9506, 0], ["S", "2b", 0, 0.5065, 0.5], ["O", "4c", 0.0617, 0.3152, 0.6845], ["O", "4c", 0.0857, 0.6968, 0.4384], ["O", "4c", 0.1737, 0.9495, 0.0533]], "relaxed_in": "r²SCAN", "starting_structure": "a calculated one from the Alexandria database"}, "values": {"electron_mass_mₑ": 0.97, "electron_masses_by_direction_mₑ": {"at 9° from a": 0.65, "at 9° from the normal to the ab plane": 1.2, "along b": 1.4}, "electron_density_of_states_mass_mₑ": 0.99, "effective_density_of_conduction_states_at_300_K_per_cm3": 2.5e+19, "conduction_bottom_at": "Γ", "distance_to_the_next_conduction_band_eV": 1.23, "hole_mass_mₑ": 1.6, "hole_masses_by_direction_mₑ": {"normal to the bc plane": 0.9, "along b": 1.7, "along c": 6.1}, "hole_density_of_states_mass_mₑ": 3.5, "effective_density_of_valence_states_at_300_K_per_cm3": 1.6e+20, "valence_top_at": "zone-boundary point k = (0.5, 0.5, 0)", "distance_to_the_next_valence_band_eV": 0.46}, "ground_state": {"method": "r²SCAN", "program": "dft", "energy_above_hull_meV_per_atom": 33, "magnetic_order": "none"}, "notes_on_the_results": {"notes": ["The remaining notes are on the crystal's structure and ground state.", "The crystal lies 33 meV per atom above another structure of this formula, one from OQMD in space group P-1."]}, "run_times": {"this_property": ["r²SCAN single point with band energies (10 atoms, 72 k-points, bands at 106 k-points): 37 s on 4 vCPUs (Intel Xeon).", "r²SCAN single point with band energies, 4 runs (10 atoms, 72 k-points): from 9 s (bands at 262 k-points) to 26 s (bands at 320 k-points) on 16 vCPUs (Intel Xeon), summing to 57 s.", "BoltzTraP2, band interpolation and Boltzmann transport (10 atoms, 3 bands, 629 irreducible k-points): 7 s on 4 vCPUs (AMD EPYC).", "Together these used 18 vCPU-minutes."]}}